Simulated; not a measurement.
{"formula": "FeCu2Zn8", "space_group": "C2/m", "property": "orbital make-up of the electronic states", "method": {"name": "r²SCAN, with Löwdin's projections of the states", "program": "our DFT code", "known_error": "In our tests on 61 crystals, our DFT code and VASP agreed within 0.05 eV on a centre and 1 point on a share nine times in ten, but another choice of orbitals often changes a share by 10 to 60% of itself, and typically moves a centre by 0.1 eV, or by 0.3 for an early metal's d and 0.7 for a metal's p."}, "notes": ["Our DFT code projects the states on free atoms' orbitals, made orthogonal by Löwdin's method, and our own script averages over energy, so counts and shares are approximate.", "A shell's centre is the mean energy of the middle 80% of its filled states, over all its element's atoms, and its marks are the means around their 10% and 90% points. Its count includes its share of the bonds, so a formally empty shell has one too.", "In our tests against measurement (in arXiv:1505.05245 and arXiv:2007.11150), r²SCAN put the d states of Zn and Cd 1.6 to 3.2 eV too high.", "Energies are from the Fermi level, and states are counted down to −12 eV, or −17 for Zn 3d. A shell may have gaps between its marks, so its centre is a mean and needn't be a level. Weight in a distant band can pull a mark far out, and the centre too.", "Densities of states are of both spins, and are converged to about 5%, except beside narrow peaks and in dips. Those at the Fermi level are averaged over about 0.1 eV, so beside a steep edge they take in its tail.", "The remaining notes are on the crystal's structure and ground state.", "r²SCAN puts the magnetic metals Cr, Fe and Co too low in energy beside many of their compounds, so one that has been made can seem unstable, most of all where that element is among its competing phases.", "r²SCAN can give a metal moments that are too large, or that the real one lacks, and can choose the wrong order."], "caution": "Some of these results are doubtful; see the notes after them.", "structure": {"cell": {"a": 13.447, "b": 3.755, "c": 5.917, "beta": 105.62}, "sites": [["Fe", "2a", 0, 0, 0], ["Cu", "4i", 0.2688, 0, 0.3596], ["Zn", "4i", 0.0945, 0, 0.4605], ["Zn", "4i", 0.1819, 0, 0.9099], ["Zn", "4i", 0.3631, 0, 0.8111], ["Zn", "4i", 0.4531, 0, 0.2646]], "relaxed_in": "r²SCAN", "starting_structure": "a calculated one from the Alexandria database"}, "values": {"filled_shells": {"Fe 3d": {"electrons_per_atom": 7.0, "centre_eV": -2.42, "lower_mark_eV": -4.2, "upper_mark_eV": -0.7}, "Cu 3d": {"electrons_per_atom": 9.8, "centre_eV": -3.51, "lower_mark_eV": -4.5, "upper_mark_eV": -2.7}, "Zn 3d": {"electrons_per_atom": 10.0, "centre_eV": -7.9, "lower_mark_eV": -8.6, "upper_mark_eV": -7.3}}, "states_at_the_fermi_level_per_eV_per_atom": 0.25, "mean_states_per_eV_per_atom_in_ranges_from_the_fermi_level": {"−1.5 to 0 eV": 0.36, "−0.3 to 0 eV": 0.26, "0 to 0.3 eV": 0.26, "0 to 1.5 eV": 0.29}, "shares_at_the_fermi_level_percent": {"Fe 3d": 24, "Cu 3d": 4, "Zn 3d": 2, "the rest": 70}, "states_at_the_fermi_level_per_eV_per_atom_of_its_element": {"Fe 3d": 0.66, "Cu 3d": 0.055, "Zn 3d": 0.006}}, "ground_state": {"method": "r²SCAN", "program": "our DFT code", "energy_above_hull_meV_per_atom": 38, "magnetic_order": "antiferromagnetic"}, "notes_on_the_results": {"notes": ["Within 1.5 eV of the Fermi level the density of states, per eV and atom and averaged over about 0.1 eV, is highest (0.50) at the upper end of that range. Within 1.5 eV of the Fermi level it is lowest (0.21) at +0.65 eV.", "The rest of the states lies in shells that aren't named, such as most elements' outer s, or in no orbital, as between the atoms. At the Fermi level it is so large that the named shells are a poor description. Most metals' empty p shells aren't projected on, so their neighbours' counts and shares take in part of that weight."]}, "run_times": {"this_property": ["Our DFT code, r²SCAN single point with density of states (22 atoms, 10×10×10 k-mesh, 18×18×18 k-mesh for the density of states, spin-polarised): 19 min on 16 vCPUs (AMD EPYC)."]}}